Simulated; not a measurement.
{"formula": "Mg2PtO4", "space_group": "Imma", "property": "effective masses", "method": {"name": "r²SCAN without spin–orbit coupling or phonons, as the bare bands' conductivity masses, averaged over each edge's carriers at 300 K", "program": "The DFT code and BoltzTraP2 26.3.1", "known_error": "We have no test on the edges of a gap that may lie between d levels, whose masses depend strongly on the functional."}, "notes": ["A carrier's mass is the harmonic mean over directions.", "The distance to the next band is the least at one k-point, among the states within 0.1 eV of the edge.", "Spin–orbit coupling on its heavy atoms can change the masses markedly.", "Coordinates of k are in the reciprocal axes of the conventional cell.", "The remaining notes are on the crystal's structure and ground state.", "In our tests on compounds of Rh, Ir, Pd, Pt or Au with oxygen or a halogen, the gap in r²SCAN was typically 30 to 50% narrower than HSE06's, which may itself be too wide."], "caution": "Some of these results are doubtful; see the notes after them.", "values": {"electron_mass_mₑ": 0.79, "electron_masses_by_direction_mₑ": {"along b": 0.62, "along a": 0.84, "along c": 1.0}, "electron_density_of_states_mass_mₑ": 2.0, "effective_density_of_conduction_states_at_300_K_per_cm3": 7.1e+19, "conduction_bottom_at": "near k = (0.51, 0.43, 0)", "distance_to_the_next_conduction_band_eV": 0.0, "hole_mass_mₑ": 1.7, "hole_masses_by_direction_mₑ": {"along a": 1.3, "along c": 1.5, "along b": 2.8}, "hole_density_of_states_mass_mₑ": 1.7, "effective_density_of_valence_states_at_300_K_per_cm3": 5.6e+19, "valence_top_at": "zone-boundary point k = (0, 0, 1)", "distance_to_the_next_valence_band_eV": 0.46}, "structure": {"cell": {"a": 5.935, "b": 6.128, "c": 8.518}, "sites": [["Mg", "4c", 0.25, 0.25, 0.25], ["Mg", "4e", 0, 0.25, 0.6426], ["Pt", "4a", 0, 0, 0], ["O", "8h", 0, 0.0203, 0.238], ["O", "8i", 0.2254, 0.25, 0.0021]], "relaxed_in": "r²SCAN", "starting_structure": "a calculated one from the Materials Project"}, "ground_state": {"method": "r²SCAN", "program": "dft", "energy_above_hull_meV_per_atom": 11, "magnetic_order": "none"}, "notes_on_the_results": {"notes": ["HSE06 puts the conduction bottom at zone-boundary point k = (0, 0, 1), so the electrons' masses may differ from these.", "The gap of these bands, 1.54 eV, is well under HSE06's with spin–orbit coupling, 2.96, so their edges may be other states than the real ones, or have other shapes.", "The remaining notes are on the crystal's structure and ground state.", "The crystal lies 11 meV per atom above another structure of this formula, one built by analogy with a form of Mg₂TiO₄, in space group C2."]}, "run_times": {"this_property": ["r²SCAN single point with band energies, 2 runs (14 atoms, 4×4×4 k-mesh): 8 s (bands at 1 k-point) and 15 s (bands at 64 k-points) on 4 vCPUs (AMD EPYC).", "r²SCAN single point with band energies, 5 runs (14 atoms, 4×4×4 k-mesh): from 6 s (bands at 320 k-points) to 11 s (bands at 258 k-points) on 16 vCPUs (AMD EPYC), summing to 44 s.", "BoltzTraP2, band interpolation and Boltzmann transport (14 atoms, 3 bands, 688 irreducible k-points): 38 s on 4 vCPUs (AMD EPYC).", "Together these used 16 vCPU-minutes."]}}